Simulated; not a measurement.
{"formula": "C11H7ClFN3O", "space_group": "P-1", "property": "electric field gradients and quadrupole couplings", "method": {"name": "r²SCAN+rVV10", "program": "dft", "known_error": "In our tests on 74 crystals, 83 quadrupole couplings of various elements lay typically 10% from the measured ones, and within 25% four times in five, though small ones can be far off."}, "notes": ["The gradients are for atoms at rest. Vzz is the tensor's principal value of largest size. A coupling is the size of eQVzz/h, for the isotope's tabulated quadrupole moment Q (Stone, IAEA, INDC(NDS)-0833, 2021). A site's number counts its element's sites in the structure's order.", "Our tests had no ²H, and no ¹⁴N in a molecule. Where water or a CH₃, NH₃ or NH₄ group turns, a measured coupling is an average, and can be far smaller.", "The remaining notes are on the crystal's structure and ground state.", "In a crystal of molecules, the gap in r²SCAN+rVV10 was typically 35 to 45% narrower than by G₀W₀ in our tests."], "structure": {"cell": {"a": 5.526, "b": 8.197, "c": 11.658, "alpha": 103.03, "beta": 93.31, "gamma": 105.1}, "sites": [["C", "2i", 0.037, 0.3752, 0.1545], ["C", "2i", 0.0435, 0.0572, 0.352], ["C", "2i", 0.0439, 0.0777, 0.748], ["C", "2i", 0.0574, 0.5074, 0.2558], ["C", "2i", 0.1465, 0.3519, 0.5732], ["C", "2i", 0.1396, 0.8837, 0.5853], ["C", "2i", 0.1488, 0.4908, 0.6804], ["C", "2i", 0.1895, 0.7542, 0.8807], ["C", "2i", 0.3044, 0.1445, 0.776], ["C", "2i", 0.3761, 0.6223, 0.72], ["C", "2i", 0.3985, 0.7554, 0.8206], ["H", "2i", 0.0851, 0.8692, 0.199], ["H", "2i", 0.193, 0.3717, 0.1031], ["H", "2i", 0.2337, 0.6105, 0.2818], ["H", "2i", 0.243, 0.1123, 0.3823], ["H", "2i", 0.2456, 0.7165, 0.4567], ["H", "2i", 0.4282, 0.1405, 0.1481], ["H", "2i", 0.4667, 0.3807, 0.331], ["O", "2i", 0.3432, 0.3262, 0.5402], ["N", "2i", 0.0877, 0.7445, 0.4859], ["N", "2i", 0.3874, 0.957, 0.6172], ["N", "2i", 0.4697, 0.0887, 0.7124], ["Cl", "2i", 0.4306, 0.3133, 0.9011], ["F", "2i", 0.2061, 0.8846, 0.9774]], "relaxed_in": "r²SCAN+rVV10", "starting_structure": "a measured one from the Crystallography Open Database"}, "values": {"sites": {"C1": {"Vzz_1e21_V_per_m2": 2.38, "asymmetry": 0.19}, "C2": {"Vzz_1e21_V_per_m2": 3.63, "asymmetry": 0.47}, "C3": {"Vzz_1e21_V_per_m2": 3.45, "asymmetry": 0.29}, "C4": {"Vzz_1e21_V_per_m2": 3.19, "asymmetry": 0.06}, "C5": {"Vzz_1e21_V_per_m2": 3.21, "asymmetry": 0.77}, "C6": {"Vzz_1e21_V_per_m2": -2.32, "asymmetry": 0.63}, "C7": {"Vzz_1e21_V_per_m2": 1.82, "asymmetry": 0.72}, "C8": {"Vzz_1e21_V_per_m2": -4.64, "asymmetry": 0.67}, "C9": {"Vzz_1e21_V_per_m2": -2.75, "asymmetry": 0.66}, "C10": {"Vzz_1e21_V_per_m2": 3.42, "asymmetry": 0.13}, "C11": {"Vzz_1e21_V_per_m2": 2.31, "asymmetry": 0.24}, "H1": {"Vzz_1e21_V_per_m2": 2.81, "asymmetry": 0.04, "isotope": "2H", "quadrupole_coupling_size_MHz": 0.194, "highest_NQR_line_MHz": 0.148}, "H2": {"Vzz_1e21_V_per_m2": 2.9, "asymmetry": 0.06, "isotope": "2H", "quadrupole_coupling_size_MHz": 0.2, "highest_NQR_line_MHz": 0.153}, "H3": {"Vzz_1e21_V_per_m2": 2.77, "asymmetry": 0.09, "isotope": "2H", "quadrupole_coupling_size_MHz": 0.192, "highest_NQR_line_MHz": 0.148}, "H4": {"Vzz_1e21_V_per_m2": 2.68, "asymmetry": 0.03, "isotope": "2H", "quadrupole_coupling_size_MHz": 0.185, "highest_NQR_line_MHz": 0.14}, "H5": {"Vzz_1e21_V_per_m2": 3.35, "asymmetry": 0.19, "isotope": "2H", "quadrupole_coupling_size_MHz": 0.232, "highest_NQR_line_MHz": 0.185}, "H6": {"Vzz_1e21_V_per_m2": 2.89, "asymmetry": 0.06, "isotope": "2H", "quadrupole_coupling_size_MHz": 0.199, "highest_NQR_line_MHz": 0.153}, "H7": {"Vzz_1e21_V_per_m2": 2.83, "asymmetry": 0.05, "isotope": "2H", "quadrupole_coupling_size_MHz": 0.195, "highest_NQR_line_MHz": 0.149}, "O": {"Vzz_1e21_V_per_m2": -15.9, "asymmetry": 0.14, "isotope": "17O", "quadrupole_coupling_size_MHz": 9.81, "highest_NQR_line_MHz": 2.93}, "N1": {"Vzz_1e21_V_per_m2": -7.33, "asymmetry": 0.29, "isotope": "14N", "quadrupole_coupling_size_MHz": 3.62, "highest_NQR_line_MHz": 2.98}, "N2": {"Vzz_1e21_V_per_m2": -10.3, "asymmetry": 0.2, "isotope": "14N", "quadrupole_coupling_size_MHz": 5.1, "highest_NQR_line_MHz": 4.08}, "N3": {"Vzz_1e21_V_per_m2": -10.7, "asymmetry": 0.11, "isotope": "14N", "quadrupole_coupling_size_MHz": 5.27, "highest_NQR_line_MHz": 4.1}, "Cl": {"Vzz_1e21_V_per_m2": 34.9, "asymmetry": 0.13, "Vzz_axis": "towards a neighbouring C", "isotope": "35Cl", "quadrupole_coupling_size_MHz": 68.9, "highest_NQR_line_MHz": 34.5}, "F": {"Vzz_1e21_V_per_m2": 27.3, "asymmetry": 0.21}}}, "ground_state": {"method": "r²SCAN+rVV10", "program": "dft", "energy_above_hull_meV_per_atom": 336, "magnetic_order": "none"}, "notes_on_the_results": {"notes": ["By Löwdin's projections, Cl's p orbital along the axis of Vzz holds 1.27 electrons, and the two across it 1.93 each on average. These counts move charge from anions to cations, so they compare only between sites with like neighbours, and to about 0.03 electron. In our tests such counts followed large changes of a gradient, but not always those of about 10%.", "The remaining notes are on the crystal's structure and ground state.", "Its volume ends 6% smaller than in the measured structure from which it began. The calculation leaves out thermal and zero-point expansion."]}, "run_times": {"this_property": ["r²SCAN+rVV10 single point with electric field gradients (48 atoms, 105 k-points): 22 s on 16 vCPUs (Intel Xeon).", "r²SCAN+rVV10 single point (48 atoms, 105 k-points): 32 s on 16 vCPUs (AMD EPYC).", "Together these used 14 vCPU-minutes."]}}